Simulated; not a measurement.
{"material": "amorphous La₀.₇Zn₀.₃O₁.₃₅ on 4H-SiC", "family": "amorphous insulators on GaN and silicon carbide", "design": {"channel": "4H-SiC", "host": "La", "guest": "Zn", "share": 0.3, "nitrogen": 0}, "what": "band alignment of amorphous La₀.₇Zn₀.₃O₁.₃₅ on 4H-SiC(0001)", "method": "The line-up is the mean of 10 stacks in r²SCAN, and the insulator's edges are the median of 6 vibrating cells in dielectric-dependent PBE0. All were quenched with the learned potential PET-MAD. The channel's edges are HSE06's, with spin–orbit coupling. The code is our DFT code, but for the channel's lattice and spin–orbit shift and the permittivity, which are VASP's. The interfaces are abrupt, with no interlayer. A stack has a gap if r²SCAN gives it over 0.3 eV at its one k-point. The others are averaged in, and the barriers are unsound if they are the majority. The optical permittivity is from r²SCAN in VASP.", "check_against_measurements": {"summary": "Barriers for holes were compared with 18 photoemission values from three groups, mostly of simple oxides on GaN. A change of insulator within one group's values was 0.63 eV off, against 1.03 eV for predicting no change, but among the metal oxides alone it was hardly better than predicting no change. Barriers for electrons failed the same check (1.6 eV off, no better than no change), and oxynitrides, the interface's own dipole and the other properties are unchecked.", "properties": {"barrier for holes": {"bar": "missed, with an error in a change of 0.63 eV, where 0.5 was allowed and predicting no change gives 1.03", "least_change_taken_as_resolved": "0.65 eV"}}, "failed": {"barrier for electrons": "an error in a change of 1.63 eV, against a bar of 0.50 and 1.60 for predicting no change"}}, "known_limit": "Against 12 measured cases on GaN and SiC, ten of this method's conduction edges were within about 0.8 eV, as often high as low. MgO's was about 3 eV too low, and that of an oxide of Al and Ti 1.5 eV too high. So a change in the barrier for electrons between insulators was no better than predicting none.", "caveats": ["By our own rule, a cell is partly crystallised if its cations' strongest Bragg peak is over half a perfect crystal's. Glassy ones have 0.15 to 0.4 of it, and some lie between.", "The hybrid's gaps of these glasses can miss those of real films by about 2 eV either way. Silica's is 9.9 eV against a measured 8.9 (Afanas'ev and Stesmans, 2000), and MgO's barriers on GaN are 2.3 eV for holes and 0.1 for electrons, against a measured 1.2 and 2.8 (Supardan and colleagues, 2019)."], "percent_of_stacks_with_a_gap": 80.0, "channel_gap_ev": 3.137, "values": {"electron_barrier_ev": -0.095, "hole_barrier_ev": 1.798, "insulator_gap_ev": 4.84, "density_g_cm3": 5.964, "optical_permittivity": 4.13}, "standard_errors_of_sampling": {"electron_barrier_ev": 0.171, "hole_barrier_ev": 0.165, "insulator_gap_ev": 0.056, "density_g_cm3": 0.031, "optical_permittivity": 0.018}, "partly_crystallised_but_counted_with_the_rest": {"stacks": "1 of 10", "cells_of_the_glass": "0 of 6"}, "definitions": "The barrier for holes is the channel's valence edge less the insulator's, and that for electrons is the insulator's conduction edge less the channel's. By our own rule, the glass's valence edge passes over one filled level for every 20 anions, which in oxides usually puts it 0.2 to 0.7 eV under the highest, and with nitrogen can put it further. Its conduction edge passes over up to as many empty levels that are spread over fewer than ten atoms.", "run_times": ["r²SCAN and HSE06 on the channel's crystal in our DFT code (8 atoms): 8 s on 16 vCPUs (Intel Xeon).", "melt, quench and vibrations of the glass with PET-MAD, 6 runs (101 atoms): 1,737 to 2,288 s each on 4 vCPUs (AMD EPYC).", "r²SCAN relaxation of the glass in our DFT code, 6 runs (101 atoms): 233 to 1,755 s each on 16 vCPUs (AMD EPYC, Intel Xeon).", "levels of the glass in our DFT code, once with HSE06 and twice with dielectric-dependent PBE0, 6 runs (101 atoms): 475 to 883 s each on 16 vCPUs (AMD EPYC, Intel Xeon).", "melt and quench of the insulator on the channel with PET-MAD, 10 runs (274 atoms): 927 to 1,659 s each on 16 vCPUs (AMD EPYC, Intel Xeon).", "r²SCAN relaxation of the stack in our DFT code, 10 runs (370 atoms): 252 to 1,407 s each on 16 vCPUs (AMD EPYC, Intel Xeon)."]}